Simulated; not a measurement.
{"formula": "YPt4Ga", "space_group": "Cmcm", "property": "optical response and colour of a metal", "method": {"name": "r²SCAN", "program": "dft", "known_error": "In our tests on 21 metals, its reflectance near 633 nm missed the measured one by 4 percentage points in the median, but by 19 to 28 in copper, TiN and AuAl₂, and in an earlier test by 38 in VN."}, "notes": ["The spectrum is that of independent particles, without local fields or spin–orbit coupling. The free electrons' damping isn't calculated, but taken as 0.1 eV. The transitions between bands are smeared by 0.1 eV, and their lifetimes, which would smooth peaks and dips, are left out.", "A reflectance is a flat surface's at normal incidence, and the colour is that of its mirror reflection in daylight. They and ε are means over polarisations. The film is free-standing and has that mean ε, and the sunlight is AM1.5G. The sphere is far smaller than the wavelength, and a value for a range is a mean over photon energy.", "The lowest plasmon is taken as the first energy at which ε₁ rises through zero with an ε₂ under 2, or under 5 if that zero is sharp. The strongest peak of energy loss can lie far higher. Over 8 eV ε₁ often grazes zero, so the plasmon can be many eV wide, and another zero could have counted. Its energy hasn't been tested against measurement."], "values": {"unscreened_plasma_energy_of_free_electrons_eV": 3.63, "least_unscreened_plasma_energy_over_polarisations_eV": 2.21, "polarisation_of_plasmon_and_onset": "along c", "lowest_plasmon_eV": 13.05, "interband_onset_eV": null, "reflectance_percent": {"450 nm": 55, "550 nm": 60, "633 nm": 61, "650 nm": 61}, "permittivity_at_633_nm": {"ε1": -3.0, "ε2": 28}, "interband_ε2": {"0.5 eV": 56, "0.75 eV": 53, "1 eV": 42, "1.25 eV": 44, "1.5 eV": 33, "2 eV": 27, "3 eV": 15, "5 eV": 6.7}, "plasmonic_quality_−ε1/ε2_at_633_nm": 0.11, "colour_CIELAB": {"L*": 82, "a*": -1, "b*": 4, "C*": 4}, "sunlight_absorbed_by_an_opaque_piece_percent": 38, "daylight_through_a_10_nm_film_percent": 18, "width_of_hyperbolic_range_eV": 0.0, "absorption_of_a_small_sphere_in_water_um2_per_um3": {"400 to 700 nm": 14, "700 to 1350 nm": 4.0}, "mean_interband_ε2_from_800_to_2500_nm": 46}, "structure": {"cell": {"a": 3.895, "b": 15.788, "c": 6.71}, "sites": [["Y", "4c", 0, 0.3989, 0.25], ["Pt", "4a", 0, 0, 0], ["Pt", "4c", 0, 0.5763, 0.25], ["Pt", "8f", 0, 0.1753, 0.0444], ["Ga", "4c", 0, 0.7362, 0.25]], "relaxed_in": "r²SCAN", "starting_structure": "a calculated one from the Alexandria database"}, "ground_state": {"method": "r²SCAN", "program": "dft", "energy_above_hull_meV_per_atom": 64, "magnetic_order": "none"}, "notes_on_the_results": {"notes": ["The free electrons' plasma energy is 3.63 eV (3.3 along a, 2.2 along b and 4.9 along c). The plasmon is given for light polarised along c, where the crystal conducts best. That polarisation's ε₁ first rises through zero at 1.78 eV, but with an ε₂ of 24 that is too damped to count as a plasmon. The lowest zero that is sharp, or has little loss, is the plasmon at 13.05 eV.", "For light polarised along c, the ε₂ of the transitions between bands is already over 1 at 0.3 eV, the lowest energy that is looked at, so no onset is given. A clear window, in which it stays under 1 just above the plasmon, is looked for only where the plasmon lies under 5 eV.", "At 633 nm, depending on the polarisation, it reflects 62% along a, 61% along b and 59% along c, a contrast of 3 points.", "The absorption of a small sphere of it in water has no strong, clear peak between 0.5 and 5 eV, but rises to 72 μm² per μm³ by 5 eV. The sphere's plasmon needs ε₁ near −3.5 and a small ε₂.", "From 0.3 eV, the lowest energy that is looked at, to 1.87 eV, ε₁ is negative for one polarisation and positive for another, and that is the widest of several such stretches. But to count as hyperbolic it has to be larger in size than ε₂ in both, and no such range is 0.05 eV wide. Within that stretch it comes nearest at 0.38 eV, where ε is −19 + 67i along a, 39 + 79i along b and −121 + 93i along c."]}, "run_times": {"this_property": ["r²SCAN single point with independent-particle optics (12 atoms, 360 k-points, 180-point k-mesh for the optics, 210 bands, k·p interpolation between the k-points): 3.6 min on 4 vCPUs (Intel Xeon)."]}}